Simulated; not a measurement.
{"formula": "Cs5FeO4", "space_group": "P2_1/c", "property": "refractive index and optical absorption", "method": {"name": "r²SCAN+U+rVV10 by independent particles, moved to HSE06's gap, without excitons, local fields, phonons or spin–orbit coupling", "program": "dft", "known_error": "We have no test on magnets, and in our tests on 54 other crystals with direct gaps over 1.2 eV, it missed the refractive index measured below the gap by 3% on average."}, "notes": ["In a magnet one shift for all transitions is crude, and those within an ion's own shell, which colour many such crystals, are missing.", "The onsets share the error of HSE06's gap. In our tests on 44 magnetic insulators of 3d metals, HSE06 missed the measured gap, mostly an edge of absorption, by 0.7 eV on average, and was usually too wide.", "The remaining notes are on the crystal's structure and ground state.", "In our tests on oxides, the gap in r²SCAN with a U missed measured ones by 0.5 eV on average, and was about as often too wide as too narrow.", "r²SCAN+U+rVV10 can choose the wrong magnetic order, or give one to a crystal that really has none."], "caution": "The crystal's structure or ground state is in some doubt; see the notes after the results.", "structure": {"cell": {"a": 11.309, "b": 12.618, "c": 7.189, "beta": 99.65}, "sites": [["Cs", "4e", 0.0037, 0.1399, 0.4234], ["Cs", "4e", 0.1319, 0.0721, 0.9507], ["Cs", "4e", 0.2667, 0.7014, 0.5033], ["Cs", "4e", 0.3525, 0.175, 0.6766], ["Cs", "4e", 0.4955, 0.5762, 0.2475], ["Fe", "4e", 0.2465, 0.5327, 0.8921], ["O", "4e", 0.1102, 0.5975, 0.7453], ["O", "4e", 0.2299, 0.5358, 0.1517], ["O", "4e", 0.258, 0.1135, 0.3215], ["O", "4e", 0.3901, 0.6065, 0.8586]], "relaxed_in": "r²SCAN+U+rVV10 (U = 2.5 eV on Fe)", "starting_structure": "a calculated one from the Materials Project"}, "values": {"refractive_index_at_long_wavelengths": 1.89, "electronic_permittivity": 3.55, "refractive_index_at_589_nm": 1.95, "refractive_index_at_589_nm_by_polarisation": {"at 36° from a": 1.93, "at 35° from b": 1.93, "at 21° from c": 1.99}, "birefringence_at_long_wavelengths": 0.048, "birefringence_at_589_nm": 0.063, "abbe_number": 18, "onset_of_direct_absorption_at_1_per_μm_eV": 3.15, "onset_above_band_gap_eV": 0.18, "onset_of_direct_absorption_at_10_per_μm_eV": 4.21, "direct_absorption_at_589_nm_per_μm": 0, "efficiency_of_an_ideal_solar_cell_0.5_μm_thick_by_direct_absorption_percent": 3.0}, "ground_state": {"method": "r²SCAN+U+rVV10", "program": "dft", "energy_above_hull_meV_per_atom": 0, "magnetic_order": "ferrimagnetic", "kind_of_order_is_decided_in_this_method": false}, "notes_on_the_results": {"notes": ["Every transition is moved up by 0.83 eV, which makes the least direct gap 3.00 eV, as in HSE06. The band gap in HSE06 is 2.97 eV, and without phonons nothing is absorbed between the two.", "The transition across r²SCAN+U+rVV10's least direct gap, at Γ, is forbidden or nearly so: its Kane energy 2|p|²/m is under 0.01 eV. The first transition at that point whose mean Kane energy is 1 eV or more lies 1.69 eV higher.", "Some polarisation reaches 1 per μm at 3.11 eV, and at 3.22 eV all of them do, a spread of 0.11 eV. The first polarisation lies nearly perpendicular to the ab plane and the last at 7° from b, 89° apart.", "Up to 10 eV, the mean ε₂, smoothed by 0.1 eV, has a peak of 3.0 at 6.4 eV.", "Sunlight (AM1.5G) offers 2.0 mA/cm² above the band gap of 2.97 eV, of which a film 500 nm thick on a mirror, with no reflection at its front, absorbs 1.2. With only the radiative loss of a perfect absorber with that gap, a film's efficiency would be 3.0%.", "The remaining notes are on the crystal's structure and ground state.", "The magnetic order is undecided, since the lowest states are too close to rank with confidence.", "The gap depends on the order: in r²SCAN+U+rVV10 and on the same k-points, another state, with opposed spins and no net moment, has a gap that is 0.06 eV wider."]}, "run_times": {"this_property": ["HSE06 single point with band energies (40 atoms, 6 k-points, bands at 7 k-points, spin-polarised): 2.8 min on 32 vCPUs (AMD EPYC).", "r²SCAN+U+rVV10 single point with independent-particle optics (40 atoms, 48 k-points, 24-point k-mesh for the optics, 378 bands, k·p interpolation between the k-points, spin-polarised): 6.0 min on 16 vCPUs (AMD EPYC).", "r²SCAN+U+rVV10 single point with independent-particle optics (40 atoms, 48 k-points, 1 k-point for the optics, 89 empty bands, spin-polarised): 5.7 min on 16 vCPUs (AMD EPYC).", "Together these used 4.6 vCPU-hours."]}}